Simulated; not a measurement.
{"formula": "Ba6RhPd2Pt", "space_group": "R3", "property": "Bader charges", "method": {"name": "r²SCAN, with Bader's analysis of the density", "program": "our DFT code", "known_error": "In our tests on over 100 crystals, our DFT code's and VASP's mean charges of an element differed by 0.01 e in the median, and by about 0.3 e at most, in perchlorates, where our DFT code's match a calculation with all the electrons."}, "notes": ["A Bader charge is not an oxidation state: in a salt it's usually smaller, and in an alloy it also counts how the atoms share the space.", "Our own script averages the atoms' charges, and gives any maximum of the density on a bond between two like atoms of a non-metal or metalloid to those atoms.", "Electrons between the atoms, as in an electride, count as an atom's unless the density has a maximum there.", "The values leave out spin–orbit coupling."], "structure": {"cell": {"a": 7.848, "c": 21.818}, "sites": [["Ba", "9b", 0.008, 0.3573, 0], ["Ba", "9b", 0.0095, 0.694, 0.8316], ["Rh", "3a", 0, 0, 0.7418], ["Pd", "3a", 0, 0, 0.4261], ["Pd", "3a", 0, 0, 0.9269], ["Pt", "3a", 0, 0, 0.2423]], "relaxed_in": "r²SCAN", "starting_structure": "a calculated one from the Alexandria database"}, "values": {"mean_charges_e": {"Ba": 1.07, "Rh": -1.74, "Pd": -1.5, "Pt": -1.67}, "mean_basin_volumes_Å3": {"Ba": 35.2, "Rh": 43.4, "Pd": 44.5, "Pt": 44.6}}, "ground_state": {"method": "r²SCAN", "program": "our DFT code", "energy_above_hull_meV_per_atom": 63, "magnetic_order": "none"}, "run_times": {"this_property": ["Our DFT code, r²SCAN single point with Bader charges (10 atoms, 245 k-points): 19 s on 16 vCPUs (AMD EPYC)."]}}